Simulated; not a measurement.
{"formula": "BiSbSe3", "space_group": "Pnma", "property": "electric field gradients and quadrupole couplings", "method": {"name": "r²SCAN+rVV10", "program": "dft", "known_error": "In our tests on 74 crystals, 83 quadrupole couplings of various elements lay typically 10% from the measured ones, and within 25% four times in five, though small ones can be far off."}, "notes": ["The gradients are for atoms at rest. Vzz is the tensor's principal value of largest size. A coupling is the size of eQVzz/h, for the isotope's tabulated quadrupole moment Q (Stone, IAEA, INDC(NDS)-0833, 2021, and for Bi arXiv:2503.19488). A site's number counts its element's sites in the structure's order. The gradients are calculated with harder PAW data than usual, which can change the gradients at elements other than Bi by about a tenth.", "Spin–orbit coupling is left out, which can move the gradients at and beside Bi and Sb. In our tests it moved some heavy elements' by next to nothing, and Bi's in Bi₂Se₃ by over half.", "The remaining notes are on the crystal's structure and ground state.", "The ground state's band edges weren't searched for again with spin–orbit coupling, so its gap with that may be too wide. The ground state's two gaps alone don't show whether spin–orbit coupling has inverted the bands.", "Without spin–orbit coupling, the gap in r²SCAN+rVV10 of a compound of Pb, Bi or Po can be far wider than the real one, as it is in PbTe and Bi₂Te₃.", "With spin–orbit coupling a gap in r²SCAN+rVV10 is usually too narrow, unless the bands are inverted, so it needn't be nearer the real one than the gap without."], "values": {"sites": {"Bi": {"Vzz_1e21_V_per_m2": 11.2, "asymmetry": 0.47, "Vzz_axis": "at 75° to its shortest bond (to Se)", "isotope": "209Bi", "quadrupole_coupling_size_MHz": 114, "highest_NQR_line_MHz": 18.7}, "Sb": {"Vzz_1e21_V_per_m2": -19.1, "asymmetry": 0.01, "isotope": "121Sb", "quadrupole_coupling_size_MHz": 251, "highest_NQR_line_MHz": 75.2}, "Se1": {"Vzz_1e21_V_per_m2": 19.1, "asymmetry": 0.68}, "Se2": {"Vzz_1e21_V_per_m2": -9.5, "asymmetry": 0.6}, "Se3": {"Vzz_1e21_V_per_m2": -18.1, "asymmetry": 0.11}}}, "structure": {"cell": {"a": 11.902, "b": 4.065, "c": 11.578}, "sites": [["Bi", "4c", 0.0098, 0.25, 0.1671], ["Sb", "4c", 0.3517, 0.25, 0.9546], ["Se", "4c", 0.0543, 0.25, 0.6293], ["Se", "4c", 0.2105, 0.25, 0.3049], ["Se", "4c", 0.3728, 0.25, 0.5556]], "relaxed_in": "r²SCAN+rVV10", "starting_structure": "a calculated one from the Materials Project"}, "ground_state": {"method": "r²SCAN+rVV10", "program": "dft", "energy_above_hull_meV_per_atom": 5, "magnetic_order": "none"}, "notes_on_the_results": {"notes": ["By Löwdin's projections, Bi's p orbital along the axis of Vzz holds 0.77 electrons, and the two across it 0.78 each on average. These counts move charge from anions to cations, so they compare only between sites with like neighbours, and to about 0.03 electron. In our tests an imbalance of under 0.2 electron followed the gradient poorly."]}, "run_times": {"this_property": ["r²SCAN+rVV10 single point with electric field gradients (20 atoms, 84 k-points, 800 eV cutoff): 54 s on 16 vCPUs (AMD EPYC).", "r²SCAN+rVV10 single point (20 atoms, 84 k-points): 24 s on 16 vCPUs (AMD EPYC).", "Together these used 21 vCPU-minutes."]}}